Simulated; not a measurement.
{"formula": "Li2SnTeO6", "space_group": "Pnn2", "property": "spontaneous polarisation and its reversal", "method": {"name": "r²SCAN, by the Berry phase along a path from a relaxed non-polar structure, at 0 K", "program": "The DFT code, with our own scripts for that structure, the path, the branch and the barrier", "known_error": "In our tests on 22 ferroelectric phases, the polarisation at 0 K was typically 28% from the one measured at finite temperature and usually too high, by half or more in all five with barriers under 5 meV per atom. At worst it was 6.6 times the measured one in SrBi₂Ta₂O₉ and 3.5 times in Sn₂P₂S₆, or 1.9 and 2.3 times other published values, which we took up only after seeing those misses. No measurement tests the barrier or the field."}, "notes": ["The polarisation is the change from the reference, a non-polar structure halfway to the reversed crystal, on the one branch that the Berry phase follows over 7 points of a path from there to the crystal, which are interpolated and not relaxed. It is the charge that this route carries, and one that moves other atoms, or turns whole molecules, can give another size or the opposite sign.", "The reference was relaxed with its symmetry held, and is given with its own axes, origin and order of sites.", "The shifts of the crystal's sites run from the reference to the crystal, and are measured from the mean of the O atoms.", "The reference is the top of the path. Another route could be easier.", "The ideal field comes from the path's steepest slope of the energy against the polarisation, with the whole crystal turning over at once. Real crystals switch at far lower fields, by moving the walls between domains, if they don't break down first.", "Of four far references that were found, DFT was given only the two that a learned potential, PET-OMat, chose after relaxing each itself. No value here is the potential's.", "Where a cation has a lone pair, as Pb, Bi and Sn can, r²SCAN can greatly overstate the polar distortion, as it did in PbTiO₃ and Sn₂P₂S₆.", "The values leave out spin–orbit coupling.", "The remaining notes are on the crystal's structure and ground state.", "The gap in r²SCAN is typically 20 to 30% too narrow, by our tests."], "caution": "Some of these results are doubtful; see the notes after them.", "structure": {"cell": {"a": 4.915, "b": 5.208, "c": 8.541}, "sites": [["Li", "2a", 0, 0, 0], ["Li", "2b", 0, 0.5, 0.3814], ["Sn", "2a", 0, 0, 0.5929], ["Te", "2b", 0, 0.5, 0.7837], ["O", "4c", 0.208, 0.1886, 0.7765], ["O", "4c", 0.2069, 0.6615, 0.6152], ["O", "4c", 0.266, 0.1601, 0.4362]], "relaxed_in": "r²SCAN", "starting_structure": "a measured one from the Crystallography Open Database"}, "values": {"spontaneous_polarisation_μC_per_cm2": 49.2, "switching_barrier_upper_bound_meV_per_atom": 103, "polar_well_depth_upper_bound_meV_per_atom": 103, "ideal_switching_field_upper_bound_MV_per_cm": 46.9, "its_components_along_the_axes_μC_per_cm2": {"c": 49.2}, "quanta_between_branches_μC_per_cm2": {"c": 62.6}, "shifts_along_the_polarisation_Å": {"Li1": -0.22, "Li2": 0.9, "Sn": 0.57, "Te": 0.07, "O1": 0.0, "O2": -0.04, "O3": 0.03}, "reference_band_gap_eV": 2.95, "reference_energy_above_the_crystal_meV_per_atom": 103, "reference_structure": {"space_group": "P-4n2", "cell": {"a": 5.098, "c": 8.724}, "sites": [["Li", "2a", 0, 0, 0], ["Li", "2c", 0, 0.5, 0.25], ["Sn", "2b", 0, 0, 0.5], ["Te", "2d", 0, 0.5, 0.75], ["O", "4f", 0.2448, 0.2552, 0.25], ["O", "8i", 0.1922, 0.2995, 0.5937]]}}, "ground_state": {"method": "r²SCAN", "program": "dft", "energy_above_hull_meV_per_atom": 0, "magnetic_order": "none"}, "notes_on_the_results": {"notes": ["The path has a gap at every point that was calculated.", "Another reference, in space group P-4n2, lies 294 meV per atom above the crystal. Its unrelaxed path's barrier is 294 meV per atom. By that route the polarisation would be 76.0 μC/cm² along −c, since other atoms end in other places, and so more or less charge is carried across the crystal.", "The search went on to far references, which take a large shear, or a shift of over 1.2 Å for some atom or 0.56 Å as a root mean square. Their paths' values are printed only for comparison, since a real crystal may well not switch by so long a route.", "A far one, in space group P-4n2, lies 294 meV per atom above the crystal. Its unrelaxed path's barrier is 308 meV per atom, and it carries 174 μC/cm².", "A far one, in space group P-4n2, lies 103 meV per atom above the crystal. Its unrelaxed path's barrier is 552 meV per atom, and it carries 201 μC/cm².", "The remaining notes are on the crystal's structure and ground state.", "The crystal's relaxation moved far from the starting structure."]}, "run_times": {"this_property": ["r²SCAN relaxation, 4 runs (20 atoms, 75 k-points): from 25 s (7 steps) to 36 s (10 steps) on 4 vCPUs (AMD EPYC), summing to 2.0 min.", "r²SCAN single point, 4 runs (20 atoms, 150 k-points): 24 to 28 s each on 4 vCPUs (AMD EPYC), summing to 1.8 min.", "r²SCAN single point with band energies, 4 runs (20 atoms, 75 k-points, bands at 45 k-points): 9 to 13 s each on 16 vCPUs (AMD EPYC), summing to 44 s.", "r²SCAN single point with band energies, 4 runs (20 atoms, 75 k-points): from 13 s (bands at 3 k-points) to 20 s (bands at 20 k-points) on 4 vCPUs (AMD EPYC), summing to 67 s.", "r²SCAN single point with Berry-phase polarisation, 34 runs (20 atoms): from 36 s (75 k-points) to 1.9 min (196 k-points) on 4 vCPUs (AMD EPYC), summing to 40 min.", "The learned potential PET-OMat, screening of polarisation-switching paths (20 atoms, 4 paths): 27 s on 4 vCPUs (AMD EPYC).", "Together these used 3.2 vCPU-hours."]}}